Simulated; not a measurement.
{"formula": "In7GaO12", "space_group": "C2/c", "property": "point defect", "of": {"defect": "interstitial In"}, "method": {"name": "DD-RSH-CAM supercell at one k-point, with the atoms held where r²SCAN left them after a search in PBEsol, and corrected for its size", "program": "VASP 6.6.1, with our DFT code for the band gap and the permittivities, and pydefect 0.10.1 for the correction", "known_error": "This sort of defect wasn't checked systematically, but donors' levels deeper than 0.1 eV were 0.4 eV from measured ones on average, and anion vacancies' 0.2 eV."}, "notes": ["Charges from +3 to +1 were calculated, in a supercell of 80 atoms whose images lie 10.0 Å apart. There, at one mean-value k-point, away from Γ, VASP relaxed seven defect structures with PBEsol, and then, with r²SCAN, the best at each charge that the defect held. A relaxation stops, often at its first step in the second functional, once it is predicted to gain under 4 meV more in the first or 8 meV in the second, and that gain is counted. One that runs out of steps may have up to 50 meV left. The size correction (after Kumagai and Oba) uses a static permittivity of 10.8 to 11.0 by axis.", "Only its likeliest places were calculated, so a lower one may have been missed.", "The remaining notes are on the crystal's structure and ground state.", "The gap of an oxide of Zn, Cd, In or tetravalent Sn in r²SCAN is often half the real one."], "caution": "Some of these results are doubtful; see the notes after them.", "values": {"stable_charges": null, "transition_levels": null}, "structure": {"cell": {"a": 14.171, "b": 10.045, "c": 10.043, "beta": 134.84}, "sites": [["In", "4a", 0, 0, 0], ["In", "4e", 0, 0.2204, 0.25], ["In", "4e", 0, 0.7093, 0.25], ["In", "8f", 0.2148, 0.2512, 0.7178], ["In", "8f", 0.2446, 0.4973, 0.5299], ["Ga", "4b", 0, 0.5, 0], ["O", "8f", 0.0841, 0.3729, 0.4545], ["O", "8f", 0.098, 0.1341, 0.7419], ["O", "8f", 0.1269, 0.3665, 0.0392], ["O", "8f", 0.1336, 0.4155, 0.7617], ["O", "8f", 0.1346, 0.1396, 0.2293], ["O", "8f", 0.1398, 0.0983, 0.5065]], "relaxed_in": "r²SCAN", "starting_structure": "an ordered model of a disordered alloy, made by putting other elements into a structure from the Materials Project or the Crystallography Open Database and relaxing it with the learned potential PET-OMat"}, "ground_state": {"method": "r²SCAN", "program": "our DFT code", "energy_above_hull_meV_per_atom": 19, "magnetic_order": "none"}, "notes_on_the_results": {"notes": ["VASP then ran DD-RSH-CAM on three of the defect's structures and on the perfect cell, with the atoms held. Those are the states that were stable in r²SCAN or might become so, and the hybrid hasn't tested any other charge. The valence-band top is the perfect cell's highest level, moved by r²SCAN's step from its k-point to the true top, and the gap of 3.8 eV is DD-RSH-CAM's by our DFT code. DD-RSH-CAM's share of exact exchange falls from 100% at short range to 23% at long range, which is the inverse of the crystal's electronic permittivity, and is half way between at 0.3 Å.", "Its levels in DD-RSH-CAM aren't settled, since at a charge of +2 and +1 a carrier has a wide orbital, which in so small a cell gains up to 0.4 eV too much by exchange with itself.", "Counting from the valence-band top, the study from r²SCAN's energies, in HSE06's gap of 2.7 eV, has (+3/+1) not settled; (+1/0) not settled. Not all of that study's levels are settled.", "These further numbers aren't settled. By DD-RSH-CAM's own states, at +3, +2 and +1, (+3/+2) lies 0.40 eV below the conduction-band bottom, and (+2/+1) lies 0.20 eV below the conduction-band bottom. The energy of so spread an electron depends on the cell. At its one k-point, the perfect crystal's lowest empty level lies 1.01 eV above the conduction-band bottom, and the electron gains up to 0.41 eV by exchange with itself."]}, "run_times": {"this_property": ["Our DFT code, r²SCAN DFPT permittivity and Born charges with their ground state (40 atoms, 3×3×3 k-mesh, further k-points of its own for the field's response): 5.6 min on 16 vCPUs (AMD EPYC).", "Our DFT code, RPA@r²SCAN dielectric matrix at one q-point with its ground state (40 atoms, 1 k-point, 2,114 empty bands, 100 eV screening cutoff): 70 s on 16 vCPUs (AMD EPYC).", "Our DFT code, DD-RSH-CAM single point (40 atoms, 3×3×3 k-mesh): 3.0 min on 32 vCPUs (AMD EPYC).", "Our DFT code, DD-RSH-CAM's screened stand-in single point with band energies (40 atoms, 3×3×3 k-mesh, bands at 3 k-points): 3.7 min on 32 vCPUs (AMD EPYC).", "Our DFT code, r²SCAN single point (40 atoms, 24 k-points): 13 s on 4 vCPUs (AMD EPYC).", "Our DFT code, HSE06 single point with band energies (40 atoms, 3×3×3 k-mesh, bands at 3 k-points): 5.2 min on 32 vCPUs (AMD EPYC).", "Our DFT code, r²SCAN single point with band energies (40 atoms, 32 k-points, bands at 4 k-points): 14 s on 16 vCPUs (AMD EPYC).", "Our DFT code, r²SCAN DFPT Γ-point phonons, permittivity and Born charges with their ground state (40 atoms, 3×3×3 k-mesh, further k-points of its own for the field's response): 6.8 min on 16 vCPUs (AMD EPYC).", "pydefect, finite-size charge corrections, 15 runs: 2 to 3 s each on 4 vCPUs (AMD EPYC), summing to 32 s.", "Its runs, timed or not, include those on the perfect crystal, and the semilocal search for the defect's structures."]}}